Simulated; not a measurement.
{"formula": "Ag2Pb3Br8", "space_group": "C2/m", "property": "refractive index and optical absorption", "method": {"name": "r²SCAN with spin–orbit coupling, by independent particles, with the shift that would give HSE06's gap without the coupling, and without excitons, local fields or phonons", "program": "dft", "known_error": "In our tests it missed 15 measured gaps of compounds of Tl, Pb or Bi by 0.4 eV on average, mostly too low, and eight refractive indices were 4% too high."}, "notes": ["Each transition is smeared by 0.1 eV, which limits how well an onset is placed.", "In our tests on five halides of Tl or Pb, HSE06's gap with the coupling was 0.4 to 1.0 eV narrower than the measured one.", "The remaining notes are on the crystal's structure and ground state.", "r²SCAN+rVV10 puts Cu's and Ag's filled d levels too high, so such a compound's gap is typically 1 to 2 eV too narrow, and can close.", "With spin–orbit coupling a gap in r²SCAN+rVV10 is usually too narrow, so it needn't be nearer the real one than the gap without."], "values": {"refractive_index_at_long_wavelengths": 2.21, "electronic_permittivity": 4.88, "refractive_index_at_589_nm": 2.35, "refractive_index_at_589_nm_by_polarisation": {"nearly perpendicular to the bc plane": 2.28, "along b": 2.38, "at 3° from c": 2.38}, "birefringence_at_long_wavelengths": 0.085, "birefringence_at_589_nm": 0.104, "abbe_number": 11, "onset_of_direct_absorption_at_1_per_μm_eV": 3.07, "onset_above_band_gap_eV": 0.12, "onset_of_direct_absorption_at_10_per_μm_eV": 3.4, "direct_absorption_at_589_nm_per_μm": 0, "efficiency_of_an_ideal_solar_cell_0.5_μm_thick_by_direct_absorption_percent": 3.8}, "structure": {"cell": {"a": 13.421, "b": 8.927, "c": 7.704, "beta": 112.59}, "sites": [["Ag", "4i", 0.3813, 0, 0.9217], ["Pb", "2a", 0, 0, 0], ["Pb", "4h", 0, 0.2542, 0.5], ["Br", "4i", 0.1352, 0, 0.7582], ["Br", "4i", 0.3674, 0, 0.2558], ["Br", "8j", 0.131, 0.2446, 0.2578]], "relaxed_in": "r²SCAN+rVV10", "starting_structure": "a calculated one from the Alexandria database"}, "ground_state": {"method": "r²SCAN+rVV10", "program": "dft", "energy_above_hull_meV_per_atom": 44, "magnetic_order": "none"}, "notes_on_the_results": {"notes": ["Every transition is moved up by 0.50 eV, which without the coupling would make the least direct gap 3.50 eV, as in HSE06. The coupling narrows r²SCAN's least direct gap by 0.49 eV, to 2.51 eV, which the shift makes 3.01 eV. It narrows r²SCAN's band gap by 0.48 eV, and the same change turns the 3.43 eV in HSE06 into 2.95 eV.", "Some polarisation reaches 1 per μm at 3.02 eV, and at 3.15 eV all of them do, a spread of 0.13 eV. The first polarisation lies perpendicular to the ab plane and the last at 8° from a, 83° apart.", "Up to 10 eV, the mean ε₂, smoothed by 0.1 eV, has peaks of 6.1 at 5.1 eV, 6.2 at 5.8 eV and 3.4 at 8.6 eV.", "Sunlight (AM1.5G) offers 2.1 mA/cm² above the band gap of 2.95 eV, of which a film 500 nm thick on a mirror, with no reflection at its front, absorbs 1.6 by direct transitions. With only the radiative loss of a perfect absorber with that gap, a film's efficiency would be 3.8%.", "Without the coupling, by the same functional and shift, absorption would reach 1 per μm at 3.66 eV, which is 0.23 eV above its band gap of 3.43 eV; the spread between polarisations would be 0.24 eV; the index at 589 nm would be 2.26; the Abbe number would be 15.2; a film's efficiency would be 0.8%."]}, "run_times": {"this_property": ["r²SCAN single point (13 atoms, 24 k-points): 10 s on 4 vCPUs (Intel Xeon).", "r²SCAN single point (13 atoms, 105 k-points): 5 s on 16 vCPUs (AMD EPYC).", "r²SCAN single point with band energies (13 atoms, 24 k-points, bands at 67 k-points): 7 s on 16 vCPUs (AMD EPYC).", "r²SCAN single point with band energies, 2 runs (13 atoms, 24 k-points): 9 s (bands at 8 k-points) and 20 s (bands at 25 k-points) on 4 vCPUs (Intel Xeon).", "HSE06 single point with band energies (13 atoms, 3×3×3 k-mesh, bands at 7 k-points): 16 s on 16 vCPUs (AMD EPYC).", "r²SCAN+SOC single point with band energies (13 atoms, 24 k-points, with a search for the band edges over many further k-points): 15 s on 16 vCPUs (AMD EPYC).", "r²SCAN+SOC single point with independent-particle optics (13 atoms, 75 k-points, 600-point k-mesh for the optics, 284 bands): 8.2 min on 16 vCPUs (AMD EPYC).", "r²SCAN single point with independent-particle optics (13 atoms, 75 k-points, 600-point k-mesh for the optics, 142 bands): 36 s on 16 vCPUs (AMD EPYC).", "r²SCAN single point with independent-particle optics (13 atoms, 48 k-points, 12-point k-mesh for the optics, 142 bands, k·p interpolation between the k-points): 2.2 min on 4 vCPUs (Intel Xeon).", "Together these used 2.7 vCPU-hours."]}}